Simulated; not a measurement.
{"formula": "La2MnCdAs2O2", "space_group": "P-4m2", "property": "magnetic ground state among collinear orders", "method": {"name": "r²SCAN", "program": "dft", "known_error": "On insulators without a U in our tests, it told rightly whether a magnet has a net moment or is an antiferromagnet in 124 of 135, missed measured ordered moments by 0.4 μB on average, and gave an order to 9 of 22 that really have none. Its competing phases and elements may have used any of our builds. Put on one zero, their energies agreed within 0.13 meV per atom in nine of ten, but about one magnetic run in fifty ended in another state."}, "notes": ["The moments are spins alone, and a site's is that within a sphere whose radius is about 0.4 of its atom's shortest bond."], "caution": "Some of these results are doubtful; see the notes after them.", "values": {"magnetic_order": "antiferromagnetic", "kind_of_order_is_decided_in_this_method": true, "net_moment_μB_per_formula_unit": 0.0, "site_moments_μB": {"Mn": [4.1, -4.1]}, "list_of_orders": [{"order": "the ground state's order (spins opposed in all of the Mn–Mn pairs at 4.19 Å and all at 9.23 Å)", "energy_meV_per_magnetic_atom": -154}, {"order": "spins opposed in all of the Mn–Mn pairs at 4.19 Å and none at 9.23 Å", "energy_meV_per_magnetic_atom": -154}, {"order": "spins opposed in half of the Mn–Mn pairs at 4.19 Å and none at 9.23 Å", "energy_meV_per_magnetic_atom": -75}, {"order": "spins opposed in half of the Mn–Mn pairs at 4.19 Å and all at 9.23 Å", "energy_meV_per_magnetic_atom": -74}, {"order": "parallel spins", "energy_meV_per_magnetic_atom": 0}]}, "structure": {"cell": {"a": 4.178, "c": 9.215}, "sites": [["La", "2g", 0, 0.5, 0.3723], ["Mn", "1a", 0, 0, 0], ["Cd", "1b", 0.5, 0.5, 0], ["As", "2g", 0, 0.5, 0.8208], ["O", "1c", 0.5, 0.5, 0.5], ["O", "1d", 0, 0, 0.5]], "relaxed_in": "r²SCAN", "starting_structure": "a calculated one from the Open Quantum Materials Database"}, "ground_state": {"method": "r²SCAN", "program": "dft", "energy_above_hull_meV_per_atom": 21}, "notes_on_the_results": {"notes": ["By their coarse meshes of k-points, the list's energies can be several meV off.", "Spins are opposed in all of the Mn–Mn pairs at 4.18 Å and in none at 5.91 Å. The spins form alternating (111) layers, 2.8 Å apart.", "This is the lowest state found from six collinear starts. The list's distances and energies, per Mn, are from rougher runs with fewer k-points, on the structure relaxed from parallel spins. With the two compared states relaxed and with the full k-points, this state lies 157 meV per Mn below parallel spins. The list leaves out further states, from −0.8 up.", "Without a U, the gap in r²SCAN of a compound with moments on an open d shell can be several times too narrow."]}}